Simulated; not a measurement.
{"subject": "Diffusion of Zr along the Σ11 (113)[1-10] symmetric tilt boundary of Cu (fcc)", "series": ["Solutes and the host's own atoms diffusing along the Σ11 (113)[1-10] symmetric tilt boundary of Cu (fcc), in which the moving element changes", "Diffusion of Zr along grain boundaries of Cu (fcc), in which the boundary changes", "Diffusion of Zr along the Σ11 (113)[1-10] symmetric tilt boundary of metals, in which the host changes"], "method": "Plane-wave PAW r²SCAN, at a cutoff of 450 eV, with no spin–orbit coupling, zero-point energy, tunnelling or entropy. The periodic cell has 176 sites and one defect, 9.8 Å from its images. Its size is fixed, as are the atoms at its second boundary, 12.0 Å away. The perfect crystal's cell has 108 sites, and meshes that are about as dense. A learned potential proposed the defect's forms and the hops between them, some of several atoms at once, within about 4.5 Å of the boundary. An optimiser of ours then relaxed on r²SCAN's forces the forms that might be lowest, and the forms and saddles of the lowest routes, aiming at 0.03 eV/Å, on 4 k-points and with a Gaussian smearing of 0.25 eV. Those runs had no spin. It passed by those of the host's hops that the potential, corrected by the case's DFT results, put about 0.3 eV or more under their route's top. Hops in which atoms pass from site to site in a ring round the cell were left out. Each relaxed hop was traced from end to end, in steps that move no atom by more than about 1 Å, so a short one may have no points but its ends and its top. No frequencies were calculated. Each energy is a single point on 30 k-points, with a search for lower electronic states, extrapolated from a smearing of 0.15 eV. There the program solves a few k-points and interpolates to the rest, and the search's trials take a coarser mesh. The other methods are such single points on r²SCAN's deciding structures, on 30 k-points, scaled to their own volume of Cu: PBEsol (360 eV, lengths × 0.9964) and RPBE (360 eV, lengths × 1.0269). Lengths, charges and moments are r²SCAN's. A route is a chain of hops that carries Zr on without end, at least partly along the named direction, and its migration barrier is its highest point over that defect's lowest form. A guest and its vacancy or extra atom travel together, within about half the cell's width, so routes on which they part are left out. Each activation energy counts from the lowest state in its own cell, so where the boundary binds the mover it can have a higher one than the crystal and still carry more. An activation energy adds the cost of forming that defect from the lowest state of Zr in the same cell, with the host's atoms taken from or given to the perfect crystal.", "known_errors": "In random cases without a gap, a second search, twice as hard and on another potential, changed the easiest direction's value by 0.03 eV on average (2% of the mean value), and by over 0.1 eV in 4 of 32, and the other direction's by 0.02 eV on average (1% of the mean value), and by over 0.1 eV in 3 of 32. In tests, mostly of metals' grain boundaries, a new search in a cell of about twice the area changed the easiest direction's value by 0.15 eV on average (8% of the mean value), and by over 0.1 eV in 7 of 12, and the other direction's by 0.13 eV on average (6% of the mean value), and by over 0.1 eV in 3 of 11. One ordered boundary or interface at 0 K isn't a real one, which is more disordered and has many routes.", "lab_check": "This sort missed its lab check, of activation energies in metals. Differences between guests in one metal were off by 0.41 eV, or 148% of their measured size. Differences between metals' self-diffusion were off by 0.50 eV, or 54% of their measured size. Most guests' measurements are of the triple product, which includes segregation, and were compared with the route's top over the guest in the perfect crystal. The median of three of our higher-energy boundaries stood for a polycrystal. Each was taken in its easiest direction, though a real polycrystal needs the harder ones too.", "clean_boundary": {"method": "r²SCAN", "crystal": "fcc", "sigma": 11, "disorientation_deg": 50.48, "energy_J_m2": 0.348, "excess_volume_A": 0.14, "work_of_separation_J_m2": 3.36, "roomiest_hole_radius_A": 1.92, "roomiest_hole_radius_in_the_bulk_A": 1.79, "repeat_in_coincidence_cells": 1, "found_by": "A search of 2,376 trials on interatomic potentials, ranked by the learned PET-MAD, varied the grains' slide, the boundary's number of atoms and its repeat, at the crystal's composition. r²SCAN relaxed the lowest candidates, and this is the lowest of those that ended soundly, or the simplest that ties with it."}, "in_the_perfect_crystal": [{"defect": "Zr on a site", "searched": {"PET-MAD": {"starts": 5, "forms": 1}, "r²SCAN": {"forms": 1}}, "forms": [{"form": "A", "Zr": {"neighbours_A": {"Cu": [2.63, 2.63, 2.63, 2.63, 2.63, 2.63, 2.63, 2.63, 2.63, 2.63, 2.64, 2.64]}, "next_atom_beyond_those_A": 3.56, "Voronoi_volume_A3": 12.9, "from_the_nearest_Cu_site_A": 0.0, "Bader_charge_e": 1.51}, "over_the_lowest_form_eV": {"r²SCAN": 0.0}}], "lowest_form_over_the_lowest_state_of_Zr_here_eV": {"r²SCAN": 0.0, "PBEsol": 0.0, "RPBE": 0.0}}, {"defect": "Zr in place of Cu, with one Cu vacancy", "searched": {"PET-MAD": {"starts": 20, "forms": 6, "paths": 9}, "r²SCAN": {"forms": 2, "paths": 2}}, "forms": [{"form": "A", "Zr": {"neighbours_A": {"Cu": [2.57, 2.57, 2.57, 2.57, 2.64, 2.64, 2.74, 2.74, 2.74, 2.74, 2.83]}, "next_atom_beyond_those_A": 3.25, "Voronoi_volume_A3": 14.6, "from_the_nearest_Cu_site_A": 0.35, "Bader_charge_e": 1.55}, "emptiest_Cu_site_before_it_was_emptied": {"neighbours_A": {"Cu": [2.53, 2.53, 2.53, 2.53, 2.53, 2.53, 2.53, 2.53, 2.53, 2.53, 2.53, 2.53]}, "next_atom_beyond_those_A": 3.58, "Voronoi_volume_A3": 11.4}, "nearest_atom_to_that_site_now_A": 2.18, "Zr_to_that_A": 2.18, "over_the_lowest_form_eV": {"r²SCAN": 0.0}}, {"form": "B", "Zr": {"neighbours_A": {"Cu": [2.62, 2.63, 2.63, 2.63, 2.63, 2.63, 2.63, 2.64, 2.64, 2.64, 2.65, 2.65]}, "next_atom_beyond_those_A": 3.54, "Voronoi_volume_A3": 12.9, "from_the_nearest_Cu_site_A": 0.03, "Bader_charge_e": 1.51}, "emptiest_Cu_site_before_it_was_emptied": {"neighbours_A": {"Cu": [2.53, 2.53, 2.53, 2.53, 2.53, 2.53, 2.53, 2.53, 2.53, 2.53, 2.53, 2.53]}, "next_atom_beyond_those_A": 3.58, "Voronoi_volume_A3": 11.4}, "nearest_atom_to_that_site_now_A": 2.42, "Zr_to_that_A": 4.36, "over_the_lowest_form_eV": {"r²SCAN": 0.24}}], "lowest_form_over_the_lowest_state_of_Zr_here_eV": {"r²SCAN": 0.86, "PBEsol": 0.96, "RPBE": 0.81}, "main_hops": [{"hop": 1, "between_forms": ["A", "A"], "atoms_that_move_A": [["Zr", 1.84]], "Zr_at_the_top": {"neighbours_A": {"Cu": [2.49, 2.49, 2.5, 2.5, 2.8, 2.81, 2.81, 2.81]}, "next_atom_beyond_those_A": 3.27, "Voronoi_volume_A3": 15.7, "Bader_charge_e": 1.59}, "top_over_its_two_ends_eV": {"r²SCAN": [0.28, 0.28]}, "top_over_the_lowest_form_eV": {"r²SCAN": 0.28}}, {"hop": 2, "between_forms": ["A", "B"], "atoms_that_move_A": [["Cu", 2.4]], "Cu_at_the_top": {"neighbours_A": {"Cu": [2.33, 2.34, 2.35, 2.35]}, "next_atom_beyond_those_A": 2.7, "Voronoi_volume_A3": 14.4, "Bader_charge_e": -0.0}, "top_over_its_two_ends_eV": {"r²SCAN": [0.7, 0.45]}, "top_over_the_lowest_form_eV": {"r²SCAN": 0.7}}], "lowest_route_in_any_direction": {"hops_in_a_repeat": 7, "repeat_A": 2.53, "highest_hop": 2, "migration_barrier_eV": {"r²SCAN": 0.7, "PBEsol": 0.71, "RPBE": 0.58}}}, {"defect": "Zr as an interstitial, or on a site beside an interstitial Cu atom", "not_calculated": "The learned potential put this defect's forms, and any routes that it found, over 1 eV above another's."}], "at_the_boundary": [{"defect": "Zr on a site", "searched": {"PET-MAD": {"starts": 21, "forms": 5}, "r²SCAN": {"forms": 2}}, "forms": [{"form": "A", "Zr": {"height_A": 0.0, "neighbours_A": {"Cu": [2.62, 2.62, 2.63, 2.63, 2.66, 2.66, 2.66, 2.66, 2.74, 2.74, 2.74, 2.75]}, "next_atom_beyond_those_A": 3.49, "Voronoi_volume_A3": 13.7, "from_the_nearest_Cu_site_A": 0.12, "Bader_charge_e": 1.55}, "over_the_lowest_form_eV": {"r²SCAN": 0.0}}], "lowest_form_over_the_lowest_state_of_Zr_here_eV": {"r²SCAN": 0.06, "PBEsol": 0.0, "RPBE": 0.0}}, {"defect": "Zr in place of Cu, with one Cu vacancy", "searched": {"PET-MAD": {"starts": 142, "forms": 105, "paths": 310}, "r²SCAN": {"forms": 14, "paths": 13, "further_tops_looked_at": 4}}, "forms": [{"form": "A", "Zr": {"height_A": 0.0, "neighbours_A": {"Cu": [2.51, 2.66, 2.66, 2.81, 2.81, 2.82, 2.82, 3.01, 3.01, 3.02, 3.02, 3.19, 3.19]}, "next_atom_beyond_those_A": 3.24, "Voronoi_volume_A3": 16.4, "from_the_nearest_Cu_site_A": 1.2, "Bader_charge_e": 1.65}, "emptiest_Cu_site_before_it_was_emptied": {"height_A": 1.19, "neighbours_A": {"Cu": [2.39, 2.49, 2.51, 2.51, 2.51, 2.51, 2.53, 2.53, 2.57, 2.59, 2.59]}, "next_atom_beyond_those_A": 3.48, "Voronoi_volume_A3": 11.8}, "nearest_atom_to_that_site_now_A": 1.21, "Zr_to_that_A": 1.21, "over_the_lowest_form_eV": {"r²SCAN": 0.0}}, {"form": "B", "Zr": {"height_A": 1.51, "neighbours_A": {"Cu": [2.46, 2.64, 2.65, 2.74, 2.75, 2.92, 2.93, 2.98, 2.99, 3.02, 3.09, 3.1]}, "next_atom_beyond_those_A": 3.22, "Voronoi_volume_A3": 16.2, "from_the_nearest_Cu_site_A": 1.43, "Bader_charge_e": 1.64}, "emptiest_Cu_site_before_it_was_emptied": {"height_A": 2.2, "neighbours_A": {"Cu": [2.49, 2.51, 2.51, 2.53, 2.53, 2.54, 2.54, 2.54, 2.54, 2.55, 2.57, 2.57]}, "next_atom_beyond_those_A": 3.55, "Voronoi_volume_A3": 11.5}, "nearest_atom_to_that_site_now_A": 1.43, "Zr_to_that_A": 1.43, "host_atoms_well_off_their_sites": 3, "over_the_lowest_form_eV": {"r²SCAN": 0.86}}, {"form": "C", "Zr": {"height_A": 1.09, "neighbours_A": {"Cu": [2.52, 2.55, 2.56, 2.61, 2.67, 2.68, 2.83, 2.85, 2.86, 2.92, 2.97, 3.14, 3.15]}, "next_atom_beyond_those_A": 3.67, "Voronoi_volume_A3": 15.1, "from_the_nearest_Cu_site_A": 0.55, "Bader_charge_e": 1.56}, "emptiest_Cu_site_before_it_was_emptied": {"height_A": 1.19, "neighbours_A": {"Cu": [2.39, 2.49, 2.51, 2.51, 2.51, 2.51, 2.53, 2.53, 2.57, 2.59, 2.59]}, "next_atom_beyond_those_A": 3.48, "Voronoi_volume_A3": 11.8}, "nearest_atom_to_that_site_now_A": 1.99, "Zr_to_that_A": 1.99, "over_the_lowest_form_eV": {"r²SCAN": 0.87}}, {"form": "D", "Zr": {"height_A": 0.01, "neighbours_A": {"Cu": [2.63, 2.63, 2.63, 2.64, 2.65, 2.66, 2.66, 2.67, 2.73, 2.74, 2.74, 2.75]}, "next_atom_beyond_those_A": 3.49, "Voronoi_volume_A3": 13.7, "from_the_nearest_Cu_site_A": 0.11, "Bader_charge_e": 1.55}, "emptiest_Cu_site_before_it_was_emptied": {"height_A": 1.19, "neighbours_A": {"Cu": [2.39, 2.49, 2.51, 2.51, 2.51, 2.51, 2.53, 2.53, 2.57, 2.59, 2.59]}, "next_atom_beyond_those_A": 3.48, "Voronoi_volume_A3": 11.8}, "nearest_atom_to_that_site_now_A": 2.24, "Zr_to_that_A": 4.43, "over_the_lowest_form_eV": {"r²SCAN": 1.0}}, {"form": "E", "Zr": {"height_A": 0.02, "neighbours_A": {"Cu": [2.62, 2.62, 2.63, 2.64, 2.66, 2.66, 2.66, 2.68, 2.73, 2.74, 2.75, 2.76]}, "next_atom_beyond_those_A": 3.46, "Voronoi_volume_A3": 13.8, "from_the_nearest_Cu_site_A": 0.13, "Bader_charge_e": 1.55}, "emptiest_Cu_site_before_it_was_emptied": {"height_A": 2.2, "neighbours_A": {"Cu": [2.49, 2.51, 2.51, 2.53, 2.53, 2.54, 2.54, 2.54, 2.54, 2.55, 2.57, 2.57]}, "next_atom_beyond_those_A": 3.55, "Voronoi_volume_A3": 11.5}, "nearest_atom_to_that_site_now_A": 2.41, "Zr_to_that_A": 4.35, "over_the_lowest_form_eV": {"r²SCAN": 1.2}}, {"form": "F", "Zr": {"height_A": 1.05, "neighbours_A": {"Cu": [2.5, 2.64, 2.65, 2.66, 2.66, 2.68, 2.68, 2.68, 2.68, 2.72, 2.73]}, "next_atom_beyond_those_A": 3.2, "Voronoi_volume_A3": 13.8, "from_the_nearest_Cu_site_A": 0.2, "Bader_charge_e": 1.55}, "emptiest_Cu_site_before_it_was_emptied": {"height_A": 2.2, "neighbours_A": {"Cu": [2.49, 2.51, 2.51, 2.53, 2.53, 2.54, 2.54, 2.54, 2.54, 2.55, 2.57, 2.57]}, "next_atom_beyond_those_A": 3.55, "Voronoi_volume_A3": 11.5}, "nearest_atom_to_that_site_now_A": 2.24, "Zr_to_that_A": 4.27, "over_the_lowest_form_eV": {"r²SCAN": 1.29}}, {"form": "G", "Zr": {"height_A": 1.05, "neighbours_A": {"Cu": [2.49, 2.61, 2.62, 2.65, 2.65, 2.66, 2.66, 2.67, 2.68, 2.71, 2.73]}, "next_atom_beyond_those_A": 3.12, "Voronoi_volume_A3": 13.6, "from_the_nearest_Cu_site_A": 0.21, "Bader_charge_e": 1.52}, "emptiest_Cu_site_before_it_was_emptied": {"height_A": 1.19, "neighbours_A": {"Cu": [2.39, 2.49, 2.51, 2.51, 2.51, 2.51, 2.53, 2.53, 2.57, 2.59, 2.59]}, "next_atom_beyond_those_A": 3.48, "Voronoi_volume_A3": 11.8}, "nearest_atom_to_that_site_now_A": 2.22, "Zr_to_that_A": 3.49, "over_the_lowest_form_eV": {"r²SCAN": 1.33}}], "lowest_form_over_the_lowest_state_of_Zr_here_eV": {"r²SCAN": 0.0, "PBEsol": 0.03, "RPBE": 0.06}, "main_hops": [{"hop": 1, "between_forms": ["A", "G"], "atoms_that_move_A": [["Cu", 2.33], ["Zr", 1.07]], "Zr_at_the_top": {"height_A": 1.01, "neighbours_A": {"Cu": [2.5, 2.59, 2.62, 2.65, 2.65, 2.66, 2.68, 2.7, 2.71, 2.74, 2.77, 2.99]}, "next_atom_beyond_those_A": 3.3, "Voronoi_volume_A3": 13.6, "Bader_charge_e": 1.53}, "top_over_its_two_ends_eV": {"r²SCAN": [1.38, 0.05]}, "top_over_the_lowest_form_eV": {"r²SCAN": 1.38}}, {"hop": 2, "between_forms": ["G", "C"], "atoms_that_move_A": [["Cu", 2.09]], "Cu_at_the_top": {"height_A": 0.3, "neighbours_A": {"Cu": [2.38, 2.44, 2.49, 2.54, 2.83, 2.85, 2.89, 2.9], "Zr": [2.76]}, "next_atom_beyond_those_A": 3.01, "Voronoi_volume_A3": 15.3, "Bader_charge_e": -0.02}, "top_over_its_two_ends_eV": {"r²SCAN": [0.13, 0.58]}, "top_over_the_lowest_form_eV": {"r²SCAN": 1.46}}, {"hop": 3, "between_forms": ["F", "B"], "atoms_that_move_A": [["Cu", 2.35], ["Zr", 1.4], ["Cu", 1.27], ["Cu", 1.24], ["Cu", 1.19]], "Zr_at_the_top": {"height_A": 1.15, "neighbours_A": {"Cu": [2.56, 2.58, 2.63, 2.7, 2.7, 2.7, 2.73, 2.75, 2.76, 2.81, 2.98, 3.03, 3.04]}, "next_atom_beyond_those_A": 3.22, "Voronoi_volume_A3": 14.3, "Bader_charge_e": 1.57}, "top_over_its_two_ends_eV": {"r²SCAN": [0.25, 0.68]}, "top_over_the_lowest_form_eV": {"r²SCAN": 1.54}}, {"hop": 4, "between_forms": ["one that isn't listed", "one that isn't listed"], "atoms_that_move_A": [["Cu", 2.28]], "Cu_at_the_top": {"height_A": 1.81, "neighbours_A": {"Cu": [2.31, 2.34, 2.4, 2.44, 2.63, 2.77], "Zr": [2.7]}, "next_atom_beyond_those_A": 2.93, "Voronoi_volume_A3": 14.6, "Bader_charge_e": -0.07}, "top_over_the_lowest_form_eV": {"r²SCAN": 1.62}}, {"hop": 5, "between_forms": ["E", "D"], "atoms_that_move_A": [["Cu", 2.37]], "Cu_at_the_top": {"height_A": 1.64, "neighbours_A": {"Cu": [2.34, 2.35, 2.38, 2.38, 2.6, 2.61, 2.68, 2.71, 2.84]}, "next_atom_beyond_those_A": 3.23, "Voronoi_volume_A3": 13.9, "Bader_charge_e": 0.07}, "top_over_its_two_ends_eV": {"r²SCAN": [0.42, 0.62]}, "top_over_the_lowest_form_eV": {"r²SCAN": 1.62}}], "lowest_route_along_[1-10]": {"hops_in_a_repeat": 5, "repeat_A": {"[1-10]": 2.53, "[33-2]": 0.0}, "highest_hop": 2, "migration_barrier_eV": {"r²SCAN": 1.46, "PBEsol": 1.46, "RPBE": 1.15}}, "lowest_route_along_[33-2]": {"hops_in_a_repeat": 12, "repeat_A": {"[1-10]": 1.27, "[33-2]": 4.19}, "highest_hop": 5, "migration_barrier_eV": {"r²SCAN": 1.62, "PBEsol": 1.64, "RPBE": 1.28}}}, {"defect": "Zr as an interstitial, or on a site beside an interstitial Cu atom", "not_calculated": "The learned potential put this defect's forms, and any routes that it found, over 1 eV above another's."}], "result": {"in the perfect crystal": {"carried_in_r²SCAN_by": "Zr in place of Cu, with one Cu vacancy", "activation_energy_eV": {"r²SCAN": 1.56, "PBEsol": 1.67, "RPBE": 1.38}}, "along [1-10]": {"carried_in_r²SCAN_by": "Zr in place of Cu, with one Cu vacancy", "activation_energy_eV": {"r²SCAN": 1.46, "PBEsol": 1.49, "RPBE": 1.21}}, "along [33-2]": {"carried_in_r²SCAN_by": "Zr in place of Cu, with one Cu vacancy", "activation_energy_eV": {"r²SCAN": 1.62, "PBEsol": 1.67, "RPBE": 1.34}}, "segregation_energy_eV_negative_if_bound": {"r²SCAN": -0.5, "PBEsol": -0.45, "RPBE": -0.36}, "easiest_top_over_the_lowest_state_in_the_perfect_crystal_eV": {"r²SCAN": 0.96, "PBEsol": 1.04, "RPBE": 0.86}, "easiest_direction_less_the_perfect_crystal_eV": {"r²SCAN": -0.1, "PBEsol": -0.19, "RPBE": -0.17}, "agreement": "The methods agree on the sign. In r²SCAN, PBEsol and RPBE the activation energy is lower along the boundary. They span 0.09 eV, or 47% of the largest.", "with_the_segregation_energy_counted": {"about": "That difference plus the segregation energy is the change in the activation energy of the flux of Zr, while it's dilute and in equilibrium with the perfect crystal. A strongly bound one soon fills its sites, and then gains less.", "easiest_direction_less_the_perfect_crystal_eV": {"r²SCAN": -0.6, "PBEsol": -0.63, "RPBE": -0.53}, "agreement": "The methods agree on the sign. In r²SCAN, PBEsol and RPBE that flux has a lower activation energy along the boundary. They span 0.10 eV, or 16% of the largest."}, "log10_rates": {"about": "The common logarithm of (kT/h) exp(−E/kT), per second, with that activation energy as E. The prefactor is assumed, and entropies and correlation are left out, so it may be off by a few powers of ten.", "at_100_C": {"easiest direction": {"r²SCAN": -6.8, "PBEsol": -7.2, "RPBE": -3.5, "spread": 3.7}, "perfect crystal": {"r²SCAN": -8.2, "PBEsol": -9.7, "RPBE": -5.7, "spread": 4.0}}, "at_400_C": {"easiest direction": {"r²SCAN": 2.2, "PBEsol": 2.0, "RPBE": 4.1, "spread": 2.1}, "perfect crystal": {"r²SCAN": 1.5, "PBEsol": 0.6, "RPBE": 2.8, "spread": 2.2}}}}, "structures": {"of": "Zr in place of Cu, with one Cu vacancy, at the boundary, relaxed in r²SCAN", "cell_A": [[5.0567, -8.3857, 0.0], [5.0567, 8.3857, 0.0], [0.0, 0.0, 24.0057]], "boundary_at_z_A": 12.0, "symbols": "Cu Cu Cu Cu Cu Cu Cu Cu Cu Cu Cu Cu Cu Cu Cu Cu Cu Cu Cu Cu Cu Cu Cu Cu Cu Cu Cu Cu Cu Cu Cu Cu Cu Cu Cu Cu Cu Cu Cu Cu Cu Cu Cu Cu Cu Cu Cu Cu Cu Cu Cu Cu Cu Cu Cu Cu Cu Cu Cu Cu Cu Cu Cu Cu Cu Cu Cu Cu Cu Cu Cu Cu Cu Cu Cu Cu Cu Cu Cu Cu Cu Cu Cu Cu Cu Cu Cu Cu Cu Cu Cu Cu Cu Cu Cu Cu Cu Cu Cu Cu Cu Cu Cu Cu Cu Cu Cu Cu Cu Cu Cu Cu Cu Cu Cu Cu Cu Cu Cu Cu Cu Cu Cu Cu Cu Cu Cu Cu Cu Cu Cu Cu Cu Cu Cu Cu Cu Cu Cu Cu Cu Cu Cu Cu Cu Cu Cu Cu Cu Cu Cu Cu Cu Cu Cu Cu Cu Cu Cu Cu Cu Cu Cu Cu Cu Cu Cu Cu Cu Cu Cu Cu Cu Cu Zr", "lowest_form_A": [[3.16, 2.12, 0.0], [1.9, 0.2, 1.2], [1.9, 0.2, 22.81], [5.69, 2.12, 0.0], [4.42, 0.2, 1.2], [4.42, 0.2, 22.81], [6.95, 6.31, 0.0], [5.69, 4.39, 1.2], [5.69, 4.39, 22.81], [6.95, -2.08, 0.0], [5.69, -4.0, 1.2], [5.69, -4.0, 22.81], [8.22, 2.12, 0.0], [6.95, 0.2, 1.2], [6.95, 0.2, 22.81], [9.48, 6.31, 0.0], [8.22, 4.39, 1.2], [8.22, 4.39, 22.81], [9.48, -2.08, 0.0], [8.22, -4.0, 1.2], [8.22, -4.0, 22.81], [10.75, 2.12, 0.0], [9.48, 0.2, 1.2], [9.48, 0.2, 22.81], [1.9, 2.47, 2.21], [0.64, 0.57, 3.33], [3.16, 2.85, 4.39], [1.9, 0.95, 5.48], [1.91, 3.25, 6.56], [0.66, 1.34, 7.65], [3.15, 3.63, 8.75], [1.92, 1.76, 9.89], [0.53, 1.88, 12.01], [1.92, 1.76, 14.12], [3.15, 3.63, 15.26], [0.66, 1.34, 16.36], [1.91, 3.25, 17.45], [1.9, 0.95, 18.52], [3.16, 2.85, 19.62], [0.64, 0.57, 20.67], [1.9, 2.47, 21.8], [4.42, 2.47, 2.21], [3.16, 0.57, 3.33], [5.69, 2.85, 4.38], [4.43, 0.95, 5.48], [4.42, 3.23, 6.55], [3.16, 1.34, 7.65], [5.7, 3.61, 8.66], [4.43, 1.71, 9.76], [4.46, 3.94, 10.81], [3.3, 1.88, 12.0], [4.46, 3.94, 13.2], [4.43, 1.71, 14.24], [5.71, 3.61, 15.34], [3.16, 1.34, 16.36], [4.42, 3.23, 17.46], [4.43, 0.95, 18.52], [5.69, 2.85, 19.63], [3.16, 0.57, 20.67], [4.42, 2.47, 21.8], [5.69, 6.66, 2.21], [4.43, 4.76, 3.33], [6.96, 7.04, 4.38], [5.69, 5.14, 5.48], [5.7, 7.42, 6.53], [4.42, 5.52, 7.64], [6.97, 7.8, 8.67], [5.7, 5.88, 9.79], [5.72, 8.12, 10.79], [4.42, 6.22, 12.0], [5.72, 8.12, 13.21], [5.7, 5.88, 14.21], [6.97, 7.8, 15.34], [4.42, 5.52, 16.36], [5.7, 7.42, 17.48], [5.69, 5.14, 18.52], [6.96, 7.04, 19.63], [4.43, 4.76, 20.68], [5.69, 6.66, 21.8], [5.69, -1.72, 2.2], [4.43, -3.63, 3.33], [6.96, -1.34, 4.38], [5.7, -3.24, 5.48], [5.7, -0.96, 6.53], [4.45, -2.87, 7.64], [6.97, -0.59, 8.7], [5.73, -2.5, 9.86], [5.65, -0.14, 10.78], [4.47, -2.16, 12.0], [5.65, -0.14, 13.22], [5.73, -2.5, 14.14], [6.97, -0.59, 15.31], [4.45, -2.87, 16.36], [5.7, -0.96, 17.47], [5.7, -3.24, 18.53], [6.96, -1.35, 19.63], [4.43, -3.63, 20.68], [5.69, -1.72, 21.8], [6.96, 2.47, 2.21], [5.69, 0.57, 3.33], [8.23, 2.85, 4.38], [6.96, 0.94, 5.47], [6.96, 3.22, 6.52], [5.7, 1.32, 7.62], [8.23, 3.61, 8.67], [6.97, 1.72, 9.78], [6.97, 3.98, 10.8], [5.75, 2.08, 12.0], [6.98, 3.98, 13.2], [6.97, 1.72, 14.22], [8.24, 3.61, 15.34], [5.7, 1.32, 16.38], [6.96, 3.22, 17.48], [6.96, 0.94, 18.53], [8.23, 2.85, 19.63], [5.69, 0.57, 20.68], [6.95, 2.47, 21.8], [8.22, 6.66, 2.21], [6.96, 4.76, 3.33], [9.49, 7.04, 4.38], [8.23, 5.14, 5.48], [8.23, 7.42, 6.53], [6.97, 5.52, 7.62], [9.49, 7.8, 8.66], [8.24, 5.88, 9.79], [8.22, 8.12, 10.79], [6.98, 6.23, 12.0], [8.22, 8.12, 13.21], [8.24, 5.88, 14.22], [9.49, 7.8, 15.34], [6.97, 5.52, 16.38], [8.23, 7.42, 17.48], [8.23, 5.14, 18.52], [9.49, 7.04, 19.63], [6.96, 4.76, 20.67], [8.22, 6.66, 21.8], [8.22, -1.72, 2.2], [6.96, -3.63, 3.33], [9.49, -1.34, 4.38], [8.22, -3.24, 5.48], [8.22, -0.97, 6.53], [6.97, -2.86, 7.66], [9.5, -0.59, 8.66], [8.21, -2.51, 9.86], [8.29, -0.14, 10.78], [6.97, -1.72, 12.0], [8.3, -0.14, 13.22], [8.21, -2.51, 14.14], [9.5, -0.59, 15.34], [6.97, -2.86, 16.35], [8.23, -0.97, 17.47], [8.22, -3.24, 18.53], [9.49, -1.34, 19.63], [6.96, -3.62, 20.68], [8.22, -1.72, 21.8], [9.48, 2.47, 2.21], [8.22, 0.57, 3.33], [10.75, 2.85, 4.39], [9.49, 0.95, 5.48], [9.5, 3.23, 6.55], [8.23, 1.32, 7.63], [10.79, 3.63, 8.75], [9.52, 1.71, 9.77], [9.49, 3.94, 10.81], [8.2, 2.08, 12.0], [9.49, 3.94, 13.2], [9.52, 1.71, 14.24], [10.79, 3.63, 15.26], [8.23, 1.32, 16.38], [9.5, 3.23, 17.46], [9.49, 0.95, 18.53], [10.75, 2.85, 19.62], [8.22, 0.57, 20.68], [9.48, 2.47, 21.8], [1.92, 4.15, 12.0]], "top_of_the_easiest_route_A": [[3.16, 2.12, 0.0], [1.9, 0.2, 1.2], [1.9, 0.2, 22.81], [5.69, 2.12, 0.0], [4.42, 0.2, 1.2], [4.42, 0.2, 22.81], [6.95, 6.31, 0.0], [5.69, 4.39, 1.2], [5.69, 4.39, 22.81], [6.95, -2.08, 0.0], [5.69, -4.0, 1.2], [5.69, -4.0, 22.81], [8.22, 2.12, 0.0], [6.95, 0.2, 1.2], [6.95, 0.2, 22.81], [9.48, 6.31, 0.0], [8.22, 4.39, 1.2], [8.22, 4.39, 22.81], [9.48, -2.08, 0.0], [8.22, -4.0, 1.2], [8.22, -4.0, 22.81], [10.75, 2.12, 0.0], [9.48, 0.2, 1.2], [9.48, 0.2, 22.81], [1.89, 2.48, 2.2], [0.63, 0.58, 3.32], [3.15, 2.87, 4.36], [1.89, 0.97, 5.46], [1.88, 3.26, 6.5], [0.63, 1.36, 7.59], [3.17, 3.64, 8.62], [1.91, 1.65, 9.74], [0.62, 1.94, 12.05], [2.16, 3.94, 13.39], [1.95, 1.66, 14.26], [3.28, 3.59, 15.43], [0.68, 1.3, 16.4], [1.94, 3.21, 17.5], [1.93, 0.93, 18.55], [3.19, 2.84, 19.64], [0.65, 0.56, 20.68], [1.9, 2.47, 21.8], [4.42, 2.47, 2.2], [3.16, 0.58, 3.32], [5.68, 2.86, 4.35], [4.42, 0.97, 5.47], [4.43, 3.26, 6.49], [3.16, 1.37, 7.61], [5.64, 3.65, 8.68], [4.4, 1.86, 9.89], [4.52, 4.06, 11.7], [3.2, 1.93, 12.07], [4.46, 1.76, 14.21], [5.75, 3.61, 15.31], [3.21, 1.31, 16.4], [4.49, 3.22, 17.51], [4.46, 0.94, 18.54], [5.72, 2.84, 19.65], [3.18, 0.56, 20.69], [4.43, 2.47, 21.81], [5.68, 6.67, 2.2], [4.41, 4.77, 3.32], [6.94, 7.06, 4.36], [5.67, 5.17, 5.46], [5.67, 7.45, 6.51], [4.41, 5.56, 7.62], [6.93, 7.78, 8.65], [5.64, 5.88, 9.84], [5.71, 8.17, 10.8], [4.43, 6.42, 12.02], [5.76, 8.13, 13.23], [5.73, 5.84, 14.18], [7.01, 7.76, 15.35], [4.49, 5.52, 16.38], [5.73, 7.41, 17.5], [5.73, 5.14, 18.54], [6.98, 7.03, 19.65], [4.44, 4.76, 20.68], [5.7, 6.66, 21.81], [5.68, -1.72, 2.2], [4.42, -3.61, 3.33], [6.94, -1.33, 4.38], [5.67, -3.22, 5.48], [5.68, -0.93, 6.54], [4.39, -2.82, 7.61], [6.94, -0.53, 8.68], [5.61, -2.39, 9.76], [5.67, -0.16, 10.81], [4.48, -2.14, 11.99], [5.71, -0.19, 13.23], [5.78, -2.5, 14.2], [7.0, -0.59, 15.34], [4.48, -2.87, 16.37], [5.73, -0.97, 17.47], [5.72, -3.25, 18.53], [6.98, -1.35, 19.63], [4.44, -3.63, 20.68], [5.7, -1.72, 21.8], [6.95, 2.47, 2.19], [5.68, 0.58, 3.32], [8.2, 2.86, 4.35], [6.94, 0.97, 5.47], [6.93, 3.25, 6.51], [5.67, 1.38, 7.65], [8.16, 3.64, 8.64], [6.95, 1.74, 9.79], [6.84, 3.96, 10.8], [5.77, 2.0, 12.05], [7.0, 3.96, 13.18], [7.0, 1.72, 14.23], [8.28, 3.6, 15.31], [5.72, 1.33, 16.37], [7.0, 3.22, 17.48], [6.98, 0.94, 18.53], [8.24, 2.84, 19.63], [5.71, 0.56, 20.68], [6.97, 2.47, 21.81], [8.21, 6.67, 2.2], [6.95, 4.78, 3.32], [9.47, 7.06, 4.37], [8.2, 5.16, 5.46], [8.2, 7.46, 6.52], [6.91, 5.53, 7.61], [9.44, 7.89, 8.67], [8.15, 5.92, 9.78], [8.22, 8.16, 10.81], [6.97, 6.22, 12.0], [8.27, 8.11, 13.22], [8.28, 5.85, 14.19], [9.53, 7.79, 15.34], [7.0, 5.5, 16.37], [8.26, 7.41, 17.49], [8.25, 5.13, 18.53], [9.51, 7.03, 19.64], [6.97, 4.76, 20.68], [8.23, 6.66, 21.81], [8.21, -1.72, 2.2], [6.94, -3.61, 3.32], [9.47, -1.33, 4.36], [8.2, -3.22, 5.47], [8.2, -0.93, 6.53], [6.94, -2.83, 7.65], [9.49, -0.53, 8.66], [8.25, -2.4, 9.8], [8.22, -0.13, 10.81], [7.0, -1.98, 12.05], [8.28, -0.14, 13.23], [8.32, -2.48, 14.21], [9.54, -0.6, 15.34], [7.02, -2.87, 16.38], [8.26, -0.97, 17.48], [8.26, -3.25, 18.54], [9.51, -1.35, 19.64], [6.97, -3.63, 20.68], [8.23, -1.72, 21.8], [9.48, 2.48, 2.2], [8.21, 0.58, 3.32], [10.74, 2.86, 4.36], [9.47, 0.97, 5.46], [9.45, 3.25, 6.49], [8.21, 1.36, 7.62], [10.69, 3.64, 8.61], [9.51, 1.75, 9.8], [9.31, 4.01, 10.78], [8.25, 2.09, 12.02], [9.67, 3.96, 13.16], [9.54, 1.71, 14.25], [10.82, 3.6, 15.36], [8.26, 1.32, 16.39], [9.52, 3.22, 17.48], [9.51, 0.94, 18.54], [10.77, 2.84, 19.64], [8.23, 0.56, 20.68], [9.49, 2.47, 21.8], [1.87, 4.0, 10.91]]}, "run_times": ["search for forms and paths on the learned potential PET-MAD, 13 runs (107 to 176 atoms): 2 to 4,413 s each on 8 vCPUs (AMD EPYC).", "search for forms and paths on the learned potential PET-MAD, 2 runs (175 to 177 atoms): 1,758 to 5,224 s each on 16 vCPUs (AMD EPYC, Intel Xeon).", "force constants on the learned potential PET-MAD, from which DFT's optimiser starts, 28 runs (175 to 176 atoms): 49 to 121 s each on 8 vCPUs (AMD EPYC, Intel Xeon).", "r²SCAN relaxations of forms, paths and saddles in the DFT code, 3 runs (175 to 176 atoms): 312 to 659 s each on 16 vCPUs (AMD EPYC 9755, Intel Xeon 6975P-C).", "r²SCAN single point, with a search for lower electronic states, in the DFT code, 7 runs (107 to 176 atoms): 371 to 861 s each on 16 vCPUs (AMD EPYC, AMD EPYC 9755, Intel Xeon 6975P-C).", "PBEsol stresses of the perfect crystal, for its lattice, in the DFT code (1 atoms): 4 s on 16 vCPUs (AMD EPYC).", "PBEsol single point, with a search for lower electronic states, in the DFT code, 5 runs (175 to 176 atoms): 27 to 32 s each on one H100.", "RPBE stresses of the perfect crystal, for its lattice, in the DFT code (1 atoms): 5 s on 16 vCPUs (AMD EPYC).", "RPBE single point, with a search for lower electronic states, in the DFT code, 5 runs (175 to 176 atoms): 28 to 33 s each on one H100.", "r²SCAN relaxations of forms, paths and saddles in the DFT code, 27 runs (175 atoms): 10 to 36 s each on one H100.", "r²SCAN single point, with a search for lower electronic states, in the DFT code, 13 runs (108 to 175 atoms): 33 to 75 s each on one H100.", "PBEsol single point, with a search for lower electronic states, in the DFT code (176 atoms): 521 s on 16 vCPUs (AMD EPYC).", "RPBE single point, with a search for lower electronic states, in the DFT code (176 atoms): 469 s on 16 vCPUs (AMD EPYC).", "r²SCAN relaxations of forms, paths and saddles in the DFT code, 5 runs (107 to 108 atoms): 172 to 325 s each on 8 vCPUs (AMD EPYC 9755, Intel Xeon 6975P-C).", "PBEsol single point, with a search for lower electronic states, in the DFT code, 4 runs (107 to 108 atoms): 311 to 636 s each on 8 vCPUs (AMD EPYC, AMD EPYC 9755).", "RPBE single point, with a search for lower electronic states, in the DFT code, 4 runs (107 to 108 atoms): 339 to 738 s each on 8 vCPUs (AMD EPYC, AMD EPYC 9755)."]}